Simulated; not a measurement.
{"material": "amorphous SiO₂/largely crystalline HfO₂ with an oxide layer of 50% Ba and 50% W", "family": "dipole layers between amorphous silica and largely crystalline hafnia", "design": {"dopant": "Ba", "codopant": "W", "share": 50}, "added_cations_1e14_per_cm2": {"Ba": 3.63, "W": 3.63}, "method": "Learned potentials made this structure. NEP89 quenched the two films, and PET-MAD relaxed them, and then, with every mass set to 25 u, melted the middle of the stack at 5000 K, held it at 3200 K for 4.5 ps, cooled it to 1400 K in 9 ps and then to 100 K, and relaxed it. r²SCAN in our DFT code at 500 eV (PAW, Γ point, dipole correction) then relaxed it for up to 12 steps, towards 0.12 eV/Å. Atoms tagged 0 stayed where the potentials put them, and those tagged 2 moved as one body. The undoped stacks' and crystalline oxides' values were calculated beforehand in our DFT code, with the same PAW files. A threshold shift is the vacuum step of a blank, which is the same stack with a layer of HfO₂, less this stack's.", "check_against_measurements": {"summary": "This method missed its check against measured shifts twice. At first, against the stack with no layer, only three of La, Al, Y, Mg and Sc had the right sign, where four were asked. The blank was brought in after that, and Ti, Ta, Sr and three lanthanides were tried, the last with Y standing in for them in the melt. Differences between layers were then 0.32 V off (root mean square), where 0.25 was allowed and predicting no change gives 0.44. Against the blank, ten of the 11 shifts were too negative, and two of the three measured as positive weren't reproduced. The most negative shift was about twice the largest reported for it, and for the four new elements with negative measured shifts, differences were no better than predicting none. So the check supports a large change's direction, and not its size. Most measured doses are unknown, and two values are inferred from abstracts. The other elements, and the gap, thickness and energy, are unchecked.", "properties": {"threshold shift": {"bar": "missed, with differences between layers 0.32 V off, where 0.25 was allowed and predicting no change gives 0.44, and two of three measured positive shifts not reproduced", "least_change_taken_as_resolved": "0.75 V"}}}, "limits": "There is no silicon channel, gate metal or fixed charge, and the layer was put at the interface by hand. The potentials have no explicit long-range electrostatics. PET-MAD's energies favour large dipoles more than r²SCAN's do, so it probably exaggerates differences between layers. The slab's free faces can set its gap. The melt's height is fixed by an assumed volume for each oxide, which the added thickness mostly repeats.", "zero_of_the_shifts": "The blank only adds HfO₂ to HfO₂, which should shift nothing, yet its vacuum step lies 0.26 ± 0.05 V from that of the stack with no layer, for an unknown cause. So the zero of these shifts is unsure by about that much, and those from the blank were mostly more negative than the measured ones.", "cells": 128, "threshold_shift_V": {"mean": -0.804, "standard_error": 0.086}, "added_thickness_angstrom": {"mean": 3.689, "standard_error": 0.027}, "slab_gap_r2SCAN_plus_HSE06_opening_eV": {"mean": 4.099, "standard_error": 0.048}, "energy_per_cation_from_crystalline_oxide_eV": {"mean": -1.154, "standard_error": 0.037}, "single_cells_shifts_V": [0.75, -0.73, -1.18, -1.54, 0.04, -1.39, -2.33, -1.53, -1.22, -1.12, -2.5, -0.82, 0.5, -2.31, -0.9, 0.65, -1.51, -3.16, -1.26, 0.65, -1.89, 1.51, -0.29, -0.11, -0.75, -0.88, -1.44, -1.94, -1.27, -1.13, 0.04, -1.97, -0.88, -0.33, -0.1, -0.29, -0.13, 0.51, 0.1, -1.48, -0.48, 0.58, 0.01, -0.38, -0.64, -0.58, 0.26, -1.22, -0.2, -0.58, -0.41, -1.69, 0.03, -0.36, -0.63, 0.32, -1.37, -2.34, 0.44, -2.08, 0.62, -0.81, -1.07, 0.84, -1.71, 0.27, -0.9, -0.31, -2.81, -0.86, 0.65, 0.85, -0.09, -0.82, -0.31, -1.22, -0.38, -0.94, -1.01, -0.51, -2.03, -0.76, -0.51, -1.82, -0.98, -2.07, -1.1, 0.14, -1.13, -2.61, -0.18, -1.91, -0.74, 0.11, -0.54, -0.49, -4.04, -1.24, -0.29, -1.68, -1.47, 0.46, -0.84, 1.31, 0.17, 0.09, -0.48, -1.2, -1.3, -0.61, -0.36, -1.94, -1.52, -1.52, -1.28, -0.98, -0.6, -0.41, -1.65, -0.98, -0.39, -1.75, 0.35, -0.69, -4.15, -1.02, 0.02, -0.87], "report": "Means over 128 cells, each ± its standard error. Learned potentials melted, quenched and relaxed them, and r²SCAN relaxed their middles further.\nThreshold shift from the blank: −0.80 ± 0.09 V. Single cells scatter by 0.98 V, with quartiles of −1.37, −0.79 and −0.16 V.\nThat is a dipole of −0.29 ± 0.03 D for each added cation, counted positive where the hafnia's side is positive.\nFrom the stack with no layer, the shift would be −0.54 ± 0.09 V. The check against measurements didn't settle which zero is better.\nFormal ionic charges on the same atoms, with no electronic screening, would give −0.06 ± 0.41 V from the blank.\nIn 4 of the cells, HSE06 at fixed atoms moves the shift by −0.03 ± 0.01 V. That isn't included.\nNo measured shift was compared for Ba.\nNo measured shift was compared for W.\nBa: effective coordination number 5.8, with Ba–O bonds of 2.72 Å. Of its oxygens, 35% also bind Si and 39% Hf. Its depths have a standard deviation of 1.9 Å.\nW: effective coordination number 4.3, with W–O bonds of 1.82 Å. Of its oxygens, 12% also bind Si and 48% Hf. Its depths have a standard deviation of 1.4 Å.\nAgainst the stack with no layer, Si–O–Si bridges change by +1.3 ± 0.2 a cell, and oxygens on just one Si by −2.3 ± 0.3. Against the blank, whose HfO₂ itself opens about two bridges, they change by +3.3 ± 0.1 and −6.4 ± 0.3.\nThickness added to the stack with no layer: +3.69 ± 0.03 Å. The melt was held 3.64 Å taller, by an assumed 50.2 Å³ for each added cation with its oxygen, so this thickness mostly repeats an input.\nGap of the whole slab: 4.10 ± 0.05 eV, against 5.09 in the blank. It is r²SCAN's mean of 3.00 eV, plus the 1.10 eV that HSE06 adds in 4 of the cells.\nIn r²SCAN the highest filled state lies 94% on O, with 35% in the two unmelted outer layers. In r²SCAN the lowest empty state lies 53% on W, 41% on O, with 2% in the two unmelted outer layers. A state's shares are as our DFT code divides it among the atoms, and another division would give other shares.\nEnergy to take in a cation from BaO (space group 225, relaxed in r²SCAN in VASP) and WO₃ (space group 14, relaxed in r²SCAN in VASP): −1.15 ± 0.04 eV. It includes what the fast quench leaves in the glass.\nr²SCAN's root mean square force on the melted atoms was 0.26 eV/Å before it relaxed them. The largest force left in a cell has a median of 0.11 eV/Å, and is at most 2.21.", "run_times": ["melt and quench of 2 cells with the learned potential PET-MAD, 64 runs (168 atoms): 2,217 to 6,016 s each on 4 vCPUs (AMD EPYC, Intel Xeon).", "r²SCAN relaxation in our DFT code, 128 runs (168 atoms): 144 to 1,282 s each on 16 vCPUs (AMD EPYC, Intel Xeon).", "HSE06 single point in our DFT code, 4 runs (168 atoms): 447 to 1,241 s each on 16 vCPUs (AMD EPYC, Intel Xeon)."]}